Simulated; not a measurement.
{"formula": "Ba2RhAuN", "space_group": "P4/mmm", "property": "Mössbauer parameters", "of": {"nucleus": "197Au"}, "method": {"name": "r²SCAN+rVV10", "program": "dft", "known_error": "Those of linear gold(I) were 11 to 38% too small, and those of square-planar gold(III) up to 1.9 mm/s off, most of all where the measured one is near zero."}, "notes": ["Spin–orbit coupling is left out, which can move the gradients at and beside Au. In our tests it moved some heavy elements' by next to nothing, and Bi's in Bi₂Se₃ by over half.", "The line was fitted to shifts from −1.47 to +2.45 mm/s, so one outside that range may be further off."], "values": {"sites": {"Au": {"isomer_shift_mm_per_s": null, "quadrupole_splitting_mm_per_s": -0.37, "Vzz_1e21_V_per_m2": -3.53, "asymmetry": 0, "Vzz_axis": "along c (towards a neighbouring Au)"}}}, "structure": {"cell": {"a": 5.683, "c": 3.787}, "sites": [["Ba", "2e", 0, 0.5, 0.5], ["Rh", "1a", 0, 0, 0], ["Au", "1c", 0.5, 0.5, 0], ["N", "1b", 0, 0, 0.5]], "relaxed_in": "r²SCAN+rVV10", "starting_structure": "a calculated one from the Open Quantum Materials Database"}, "ground_state": {"method": "r²SCAN+rVV10", "program": "dft", "energy_above_hull_meV_per_atom": 0, "magnetic_order": "none"}, "notes_on_the_results": {"notes": ["The parameters are for atoms at rest. Velocities are for the γ ray of 77.3 keV. The splitting has the sign of eQVzz, for the ground level's tabulated quadrupole moment Q of +547 mb (Stone, IAEA, INDC(NDS)-0833, 2021).", "At Au the isomer shift comes out as +7.96 mm/s.", "At Au, a coarser mesh of k-points changes the quadrupole splitting by 0.05 mm/s.", "By Löwdin's projections in the DFT code, Au's d orbitals hold 9.73 electrons, and dxy + dx²−y² − (dxz + dyz)/2 − dz² is 0.00, with z along the axis of Vzz. These counts move charge from anions to cations, so they compare only between sites with like neighbours, and to about 0.03 electron. A positive imbalance makes Vzz more positive, but uneven p orbitals, which aren't counted, often outweigh it.", "The isomer shift is against a source in Pt, from the density at the nucleus by a straight line that is fitted to the measured shifts of 12 sites. It misses those by nearly a fifth of their range, so the shift isn't given as a value."]}, "run_times": {"this_property": ["r²SCAN+rVV10 single point with electric field gradients (5 atoms, 3,000 k-points): 32 s on 4 vCPUs (Intel Xeon).", "r²SCAN+rVV10 single point with electric field gradients on a coarser k-mesh as a check (5 atoms, 1,536 k-points): 32 s on 4 vCPUs (Intel Xeon).", "r²SCAN+rVV10 single point (5 atoms, 648 k-points): 13 s on 4 vCPUs (AMD EPYC).", "Together these used 5.1 vCPU-minutes."]}}